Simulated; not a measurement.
{"material": "amorphous Ga₀.₇Hf₀.₃O₁.₆₅ on GaN", "family": "amorphous insulators on GaN and silicon carbide", "design": {"channel": "GaN", "host": "Ga", "guest": "Hf", "share": 0.3, "nitrogen": 0}, "what": "one cell of amorphous Ga₀.₇Hf₀.₃O₁.₆₅", "formula": "Ga30Hf13O71", "method": "Quenched from the melt with the learned potential PET-MAD, which also gave the vibrations, and relaxed with its cell in r²SCAN (our DFT code). The gap with vibrations is from one snapshot, so its difference from the gap at rest is noisy. A gap is at Γ. It passes over one filled level for every 20 anions, and up to as many empty ones that are spread over fewer than ten atoms. The optical permittivity is from r²SCAN in VASP.", "check_against_measurements": {"summary": "Barriers for holes were compared with 18 photoemission values from three groups, mostly of simple oxides on GaN. A change of insulator within one group's values was 0.63 eV off, against 1.03 eV for predicting no change, but among the metal oxides alone it was hardly better than predicting no change. Barriers for electrons failed the same check (1.6 eV off, no better than no change), and oxynitrides, the interface's own dipole and the other properties are unchecked.", "properties": {"barrier for holes": {"bar": "missed, with an error in a change of 0.63 eV, where 0.5 was allowed and predicting no change gives 1.03", "least_change_taken_as_resolved": "0.65 eV"}}, "failed": {"barrier for electrons": "an error in a change of 1.63 eV, against a bar of 0.50 and 1.60 for predicting no change"}}, "known_limit": "Against 12 measured cases on GaN and SiC, ten of this method's conduction edges were within about 0.8 eV, as often high as low. MgO's was about 3 eV too low, and that of an oxide of Al and Ti 1.5 eV too high. So a change in the barrier for electrons between insulators was no better than predicting none.", "caveats": ["By our own rule, a cell is partly crystallised if its cations' strongest Bragg peak is over half a perfect crystal's. Glassy ones have 0.15 to 0.4 of it, and some lie between.", "The hybrid's gaps of these glasses can miss those of real films by about 2 eV either way. Silica's is 9.9 eV against a measured 8.9 (Afanas'ev and Stesmans, 2000), and MgO's barriers on GaN are 2.3 eV for holes and 0.1 for electrons, against a measured 1.2 and 2.8 (Supardan and colleagues, 2019)."], "quench_ps": 14.4, "partly_crystallised": false, "density_g_cm3": 5.873, "optical_permittivity_zz": 3.362, "gap_ev": {"r2scan": 3.289, "hse06": 4.406, "dielectric_dependent_pbe0": 5.621, "dielectric_dependent_pbe0_with_vibrations": 5.539}, "cations": {"Ga": {"anions_around": 4.333, "median_bond_angstrom": 1.872}, "Hf": {"anions_around": 6.231, "median_bond_angstrom": 2.107}}, "largest_force_left_ev_angstrom": 0.062, "structure_from_learned_potential": {"lattice_angstrom": [[11.634, 0.0, 0.0], [0.0, 11.634, 0.0], [0.0, 0.0, 11.634]], "sites_fractional": [["O", 0.5682, 0.2013, 0.3784], ["O", 0.7369, 0.8834, 0.1364], ["O", 0.0394, 0.7656, 0.8095], ["O", 0.6494, 0.2124, 0.8263], ["Ga", 0.736, 0.0421, 0.105], ["Ga", 0.6623, 0.5115, 0.23], ["Ga", 0.5285, 0.3484, 0.4306], ["Ga", 0.9852, 0.8909, 0.4586], ["O", 0.1959, 0.9303, 0.9304], ["O", 0.6626, 0.6153, 0.7647], ["O", 0.3839, 0.8036, 0.847], ["Ga", 0.6855, 0.0566, 0.802], ["O", 0.4071, 0.6684, 0.0439], ["O", 0.3685, 0.3048, 0.4239], ["O", 0.031, 0.9863, 0.222], ["Hf", 0.7988, 0.4176, 0.4504], ["Ga", 0.9208, 0.7632, 0.6925], ["O", 0.1966, 0.6519, 0.9622], ["O", 0.1379, 0.9418, 0.4477], ["Ga", 0.1988, 0.822, 0.5457], ["O", 0.7453, 0.5554, 0.3571], ["Ga", 0.3442, 0.2824, 0.0518], ["O", 0.5586, 0.3816, 0.7646], ["Ga", 0.9297, 0.2145, 0.8766], ["O", 0.7441, 0.7846, 0.3656], ["O", 0.5926, 0.0777, 0.164], ["Ga", 0.4666, 0.9853, 0.1811], ["O", 0.9052, 0.6034, 0.7132], ["O", 0.2839, 0.4214, 0.0735], ["O", 0.2162, 0.1647, 0.5684], ["O", 0.0124, 0.1206, 0.9835], ["O", 0.0026, 0.1396, 0.5455], ["O", 0.3871, 0.0333, 0.3165], ["Ga", 0.8534, 0.0983, 0.5953], ["O", 0.8483, 0.1789, 0.7429], ["O", 0.7496, 0.0091, 0.9435], ["O", 0.4416, 0.6059, 0.67], ["O", 0.8771, 0.3833, 0.609], ["O", 0.8293, 0.2863, 0.973], ["Ga", 0.0703, 0.6219, 0.8735], ["Hf", 0.0601, 0.1397, 0.1507], ["Ga", 0.867, 0.6648, 0.3556], ["O", 0.0751, 0.028, 0.7629], ["Hf", 0.2843, 0.7989, 0.0159], ["O", 0.1886, 0.8014, 0.1532], ["O", 0.5253, 0.0359, 0.8257], ["O", 0.5548, 0.8312, 0.6633], ["O", 0.5103, 0.8554, 0.2684], ["Ga", 0.8705, 0.5864, 0.0731], ["O", 0.7878, 0.7653, 0.5856], ["Hf", 0.791, 0.8343, 0.9684], ["Ga", 0.6213, 0.1221, 0.5105], ["Hf", 0.4578, 0.2257, 0.7789], ["O", 0.5996, 0.9718, 0.4609], ["O", 0.5469, 0.2001, 0.6258], ["O", 0.5569, 0.4067, 0.2826], ["O", 0.5739, 0.5124, 0.9546], ["Ga", 0.5677, 0.2352, 0.2201], ["Ga", 0.3182, 0.5434, 0.9905], ["O", 0.3049, 0.1582, 0.8147], ["Hf", 0.6494, 0.3471, 0.9433], ["Ga", 0.1287, 0.099, 0.4484], ["O", 0.9465, 0.8248, 0.0313], ["Ga", 0.0921, 0.1598, 0.6759], ["O", 0.6206, 0.6547, 0.1704], ["O", 0.6585, 0.2845, 0.1052], ["O", 0.3533, 0.3553, 0.6741], ["Hf", 0.8421, 0.2994, 0.151], ["O", 0.4106, 0.2278, 0.1874], ["O", 0.7257, 0.0114, 0.6541], ["O", 0.2454, 0.6746, 0.6027], ["Ga", 0.654, 0.7958, 0.2394], ["Ga", 0.4903, 0.9075, 0.905], ["O", 0.0314, 0.8106, 0.5883], ["O", 0.1739, 0.1682, 0.3153], ["Ga", 0.5218, 0.5327, 0.7918], ["O", 0.6417, 0.4036, 0.5305], ["O", 0.3658, 0.8368, 0.5007], ["O", 0.2516, 0.8866, 0.6814], ["O", 0.9334, 0.5504, 0.4648], ["Ga", 0.4567, 0.9176, 0.4079], ["Ga", 0.2715, 0.3105, 0.5494], ["Hf", 0.0037, 0.4954, 0.613], ["Ga", 0.8045, 0.5651, 0.8361], ["Ga", 0.7304, 0.8832, 0.4959], ["Ga", 0.5686, 0.6603, 0.0174], ["O", 0.7646, 0.6574, 0.9733], ["O", 0.0757, 0.2464, 0.8064], ["O", 0.8517, 0.1266, 0.1615], ["Hf", 0.3968, 0.775, 0.6732], ["Ga", 0.6819, 0.7587, 0.7073], ["O", 0.1188, 0.5295, 0.7536], ["O", 0.221, 0.1692, 0.0601], ["Ga", 0.3319, 0.1861, 0.316], ["O", 0.9214, 0.6599, 0.1986], ["O", 0.7649, 0.4145, 0.8154], ["O", 0.9488, 0.5471, 0.9403], ["O", 0.6036, 0.804, 0.9502], ["O", 0.359, 0.5165, 0.8417], ["Ga", 0.1374, 0.8846, 0.7868], ["Hf", 0.2797, 0.5208, 0.685], ["O", 0.8058, 0.8192, 0.7957], ["O", 0.8586, 0.9791, 0.4765], ["O", 0.9832, 0.7785, 0.3535], ["Hf", 0.1729, 0.1053, 0.9033], ["O", 0.7749, 0.4695, 0.1217], ["O", 0.1634, 0.4281, 0.5628], ["Hf", 0.0248, 0.8226, 0.1827], ["Hf", 0.7088, 0.3096, 0.6836], ["O", 0.0087, 0.297, 0.1697], ["O", 0.8054, 0.3234, 0.3181], ["O", 0.4085, 0.9293, 0.0475], ["O", 0.756, 0.2088, 0.5324], ["O", 0.4685, 0.2782, 0.9492]]}, "structure_after_r2scan": {"lattice_angstrom": [[11.44, -0.036, 0.044], [-0.036, 11.695, 0.146], [0.044, 0.146, 11.726]], "sites_fractional": [["O", 0.5691, 0.1964, 0.3834], ["O", 0.7371, 0.8823, 0.1324], ["O", 0.0424, 0.7636, 0.8031], ["O", 0.6473, 0.2155, 0.8277], ["Ga", 0.738, 0.0418, 0.1045], ["Ga", 0.6624, 0.5097, 0.2304], ["Ga", 0.5299, 0.3426, 0.4317], ["Ga", 0.9862, 0.894, 0.4477], ["O", 0.1959, 0.9275, 0.934], ["O", 0.6625, 0.6211, 0.7678], ["O", 0.3789, 0.8042, 0.8482], ["Ga", 0.6881, 0.0632, 0.8031], ["O", 0.4106, 0.6643, 0.0417], ["O", 0.3673, 0.3033, 0.4235], ["O", 0.0297, 0.9815, 0.2213], ["Hf", 0.8013, 0.4122, 0.4485], ["Ga", 0.9212, 0.7655, 0.6886], ["O", 0.1951, 0.6504, 0.9638], ["O", 0.1407, 0.9461, 0.4464], ["Ga", 0.1959, 0.8235, 0.5475], ["O", 0.7466, 0.5511, 0.3557], ["Ga", 0.3429, 0.2806, 0.0541], ["O", 0.5572, 0.3838, 0.764], ["Ga", 0.9284, 0.215, 0.8769], ["O", 0.7452, 0.781, 0.3611], ["O", 0.5943, 0.077, 0.1673], ["Ga", 0.4659, 0.9834, 0.1808], ["O", 0.9042, 0.6064, 0.71], ["O", 0.2811, 0.4181, 0.0727], ["O", 0.2209, 0.1651, 0.5699], ["O", 0.0093, 0.1195, 0.9861], ["O", 0.0056, 0.1397, 0.5524], ["O", 0.385, 0.0317, 0.315], ["Ga", 0.8543, 0.0998, 0.5958], ["O", 0.8452, 0.1788, 0.7453], ["O", 0.7526, 0.0125, 0.9438], ["O", 0.4422, 0.6092, 0.6699], ["O", 0.8782, 0.3849, 0.6096], ["O", 0.8287, 0.2869, 0.9729], ["Ga", 0.0722, 0.6213, 0.8701], ["Hf", 0.0558, 0.1386, 0.1524], ["Ga", 0.8696, 0.6611, 0.3536], ["O", 0.072, 0.0261, 0.7683], ["Hf", 0.2869, 0.794, 0.0179], ["O", 0.1913, 0.796, 0.1557], ["O", 0.5248, 0.0397, 0.8273], ["O", 0.5506, 0.8392, 0.6729], ["O", 0.5106, 0.8546, 0.2707], ["Ga", 0.8713, 0.5905, 0.0718], ["O", 0.7831, 0.7701, 0.5854], ["Hf", 0.7926, 0.8377, 0.9644], ["Ga", 0.6239, 0.1179, 0.5204], ["Hf", 0.4551, 0.2261, 0.7782], ["O", 0.5995, 0.9705, 0.4626], ["O", 0.5456, 0.2023, 0.6272], ["O", 0.5581, 0.402, 0.2842], ["O", 0.5741, 0.5106, 0.9533], ["Ga", 0.5695, 0.232, 0.2248], ["Ga", 0.3181, 0.5418, 0.9908], ["O", 0.3003, 0.1546, 0.8107], ["Hf", 0.6466, 0.3458, 0.9432], ["Ga", 0.13, 0.1011, 0.4536], ["O", 0.9493, 0.8213, 0.0277], ["Ga", 0.099, 0.1571, 0.681], ["O", 0.6205, 0.6528, 0.1692], ["O", 0.6565, 0.2858, 0.1064], ["O", 0.3524, 0.3555, 0.6737], ["Hf", 0.8431, 0.3021, 0.1497], ["O", 0.4106, 0.2283, 0.1897], ["O", 0.7203, 0.0207, 0.6533], ["O", 0.2389, 0.6754, 0.6085], ["Ga", 0.6533, 0.7918, 0.2358], ["Ga", 0.489, 0.9078, 0.9017], ["O", 0.0283, 0.8115, 0.5794], ["O", 0.1703, 0.1687, 0.3172], ["Ga", 0.522, 0.5337, 0.7916], ["O", 0.6414, 0.4035, 0.5284], ["O", 0.3647, 0.8347, 0.5019], ["O", 0.2499, 0.8901, 0.6795], ["O", 0.9363, 0.5493, 0.4621], ["Ga", 0.4561, 0.9174, 0.4073], ["Ga", 0.2713, 0.3133, 0.5491], ["Hf", 0.0033, 0.4994, 0.6125], ["Ga", 0.8043, 0.5664, 0.8362], ["Ga", 0.7319, 0.8803, 0.4839], ["Ga", 0.5757, 0.6581, 0.0138], ["O", 0.7613, 0.6604, 0.9746], ["O", 0.0772, 0.2437, 0.8075], ["O", 0.8529, 0.1283, 0.1634], ["Hf", 0.3935, 0.7764, 0.6754], ["Ga", 0.6801, 0.7656, 0.7094], ["O", 0.1173, 0.5244, 0.7564], ["O", 0.2209, 0.1645, 0.0613], ["Ga", 0.3311, 0.1849, 0.3181], ["O", 0.9224, 0.6597, 0.1971], ["O", 0.7656, 0.4166, 0.8138], ["O", 0.9457, 0.5502, 0.9384], ["O", 0.6042, 0.805, 0.9453], ["O", 0.3572, 0.5169, 0.8421], ["Ga", 0.1401, 0.8858, 0.7911], ["Hf", 0.2798, 0.5199, 0.6859], ["O", 0.8083, 0.8247, 0.7928], ["O", 0.8587, 0.9818, 0.4733], ["O", 0.9849, 0.7777, 0.3509], ["Hf", 0.1713, 0.1013, 0.9082], ["O", 0.7773, 0.4708, 0.1227], ["O", 0.1637, 0.431, 0.5627], ["Hf", 0.0254, 0.8199, 0.1803], ["Hf", 0.7101, 0.3132, 0.6846], ["O", 0.0121, 0.2979, 0.1655], ["O", 0.8081, 0.3229, 0.3162], ["O", 0.4115, 0.9253, 0.0487], ["O", 0.7594, 0.2136, 0.5324], ["O", 0.4649, 0.276, 0.9482]]}, "run_times": ["r²SCAN and HSE06 on the channel's crystal in our DFT code (4 atoms): 11 s on 16 vCPUs (Intel Xeon).", "melt, quench and vibrations of the glass with PET-MAD, 6 runs (114 atoms): 2,426 to 3,129 s each on 4 vCPUs (AMD EPYC).", "r²SCAN relaxation of the glass in our DFT code, 6 runs (114 atoms): 169 to 341 s each on 16 vCPUs (AMD EPYC, Intel Xeon).", "levels of the glass in our DFT code, once with HSE06 and twice with dielectric-dependent PBE0, 6 runs (114 atoms): 512 to 925 s each on 16 vCPUs (AMD EPYC, Intel Xeon).", "melt and quench of the insulator on the channel with PET-MAD, 10 runs (299 atoms): 1,456 to 3,195 s each on 16 vCPUs (AMD EPYC).", "r²SCAN relaxation of the stack in our DFT code, 10 runs (389 atoms): 411 to 1,164 s each on 16 vCPUs (AMD EPYC, Intel Xeon)."]}